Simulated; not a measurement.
{"material": "amorphous Hf₂Si₂O₅N₂", "defect": "interstitial Cl", "method": "These results are calculated by density functional theory, in the hybrid HSE06 unless a key names another functional. The film is modelled by 6 periodic cells, with no surface, which were chosen from 12 for a low energy, a wide gap and few dangling bonds. First the learned potential PET-MAD-S 1.6 quenched them from the melt at about 70 K/ps, with springs to keep hot anions from pairing. r²SCAN then aged each by keeping whichever of over 100 local disturbances lowered it, and r²SCAN+rVV10 relaxed it to zero stress. Plain r²SCAN then relaxed its atoms once more. Each site is a random hollow of a cell. The film only relaxes about the defect, and isn't melted or annealed with it, so an impurity that was there during growth may be bonded otherwise. The search can move the defect by a bond or more, and to another place at each charge. Our plane-wave PAW DFT code relaxed each charge at fixed volume and spin, first in r²SCAN (500 eV) from distorted starts and from the neighbouring charges' structures, and then in HSE06 (450 eV) from the best of those, at Γ. Spin–orbit coupling and zero-point motion are left out. Charged cells have Kumagai and Oba's correction, and vertical levels that of Gake et al., both in our own code, with the film's dielectric constants from perturbation theory in r²SCAN, at Γ in one to three of its cells.", "known_error": "In our tests, mostly on vacancies, H and main-group guests in oxides and nitrides, a site's thermodynamic level in HSE06 moved by 0.05 eV in VASP at the same structures (root mean square), by 0.2 in a cell four times as large, and by 0.2 with 60% more starts, which moved a mean of six sites by 0.1. Most hardly moved, and a few by 1 eV or more. Those starts moved HSE06's vertical levels by 0.4 eV, and formation energies in both HSE06 and r²SCAN by 0.2, apart from two sites in Si₃N₄. Where we compared them, HSE06's gaps of such cells lay from about 1.5 eV under measured ones (SiO₂ and AlN) to about 1 over (Nb₂O₅), so whether a level near an edge is in a real film's gap isn't settled.", "check_against_measurements": "We found no measured level of an identified defect in an amorphous nitride. In HSE06, eleven vertical levels in amorphous oxides were 0.9 eV from measured absorption, photoemission and detrapping energies (root mean square), which misses our bar of 0.6, though an absorption also has the attraction that these leave out. The error in a change was 1.2 eV, against 2.1 for predicting none. HSE06's thermodynamic levels in two silicate glasses failed against redox potentials in melts: under 80% of pairs were in order, and changes were worse than predicting none. A melt compensates each charge and these cells don't, and the errors follow the defect's charge, by about 1 eV for each unit.", "definitions": "A level is the Fermi level at which two relaxed charges are equal in energy, whatever barrier lies between them. A vertical level keeps the atoms of its first charge, and has no attraction between electron and hole. Each method's edges are its own highest filled and lowest empty levels of the same cell with nothing added. They can be tail states, and they and the film's own traps can lie on the miscoordinated atoms that a fast quench leaves. U is the level at which a charge gains an electron less that at which it loses one. It is given only at sites where every carrier is on or beside the defect, so its mean needn't be the difference of the mean levels. A carrier counts as spread if under about half of it lies in a sphere of 15 atoms' volume. So small a cell can't hold a shallow, hydrogen-like state. A state with no unpaired electron is spin-restricted. Each method has its own state of each charge, which is the lowest that it found, except that one with a spread carrier has to be 0.7 eV lower to count, and one with a carrier trapped elsewhere 0.5 eV. Charges that weren't tried can be lower, as the film itself can trap further carriers. A bond is any contact within 0.45 Å of the covalent radii's sum that no third atom bridges at over 80°. Formation energies have the Fermi level at the method's own valence edge, and exchange atoms with Cl₂ molecules. They leave out what the glass itself gained, where undoing the defect shows a gain. An atom's spin or share is that in its Voronoi cell.", "charges_tried": ["+1", "0", "−1"], "site": "1 of 6", "place_angstrom": [5.11, 5.54, 6.22], "the_host_cells_atoms_by_number_of_bonds_in_r2scan": {"Hf": {"5": 2, "6": 12, "7": 4, "8": 2}, "N": {"3": 13, "4": 7}, "O": {"2": 14, "3": 32, "4": 4}, "Si": {"4": 19, "5": 1}}, "structure_before_relaxing_made_from_the_r2scan_host": {"lattice_angstrom": [[10.863, -0.011, -0.057], [-0.015, 11.334, -0.1], [-0.055, -0.101, 10.907]], "positions_angstrom": {"Hf1": [5.56, 5.99, 1.09], "Hf2": [10.49, 3.2, 0.88], "Hf3": [9.52, 10.22, 4.13], "Hf4": [1.74, 9.05, 3.22], "Hf5": [0.62, 1.36, 3.34], "Hf6": [0.44, 8.53, 8.6], "Hf7": [5.23, 2.88, 7.37], "Hf8": [8.93, 10.75, 7.78], "Hf9": [5.59, 2.89, 0.11], "Hf10": [8.07, 7.49, 9.51], "Hf11": [2.62, 6.98, -0.05], "Hf12": [9.38, 11.02, 0.49], "Hf13": [0.85, 6.94, 5.87], "Hf14": [4.26, 0.03, 8.98], "Hf15": [10.67, 5.39, 9.51], "Hf16": [6.47, 11.1, 5.69], "Hf17": [3.27, 2.99, 2.27], "Hf18": [4.59, 8.29, 8.82], "Hf19": [2.56, 3.46, 9.36], "Hf20": [7.2, 9.18, 2.26], "N21": [7.0, 2.75, 9.11], "N22": [5.1, 4.14, 2.03], "N23": [2.23, 5.58, 9.17], "N24": [4.67, 9.85, 10.13], "N25": [9.68, 6.85, 2.06], "N26": [2.04, 5.26, 6.29], "N27": [10.22, 7.36, 10.27], "N28": [6.91, 11.38, 7.78], "N29": [9.02, 3.53, 5.25], "N30": [5.99, 0.71, 10.44], "N31": [1.25, 2.93, 7.61], "N32": [9.37, 4.76, 0.18], "N33": [6.93, 4.03, 6.92], "N34": [4.03, 9.88, 7.51], "N35": [10.29, 5.86, 4.64], "N36": [5.71, 10.43, 1.79], "N37": [9.92, 0.91, 4.51], "N38": [3.99, 7.01, 7.16], "N39": [10.77, 8.49, 4.27], "N40": [1.44, 8.73, 6.78], "O41": [5.97, 8.06, 5.44], "O42": [4.52, 6.98, 10.51], "O43": [7.49, 5.12, 2.25], "O44": [2.63, 1.54, 3.88], "O45": [8.59, 0.45, 9.8], "O46": [7.48, 9.78, 0.13], "O47": [3.98, 4.35, 7.9], "O48": [4.36, 6.35, 4.48], "O49": [6.58, 3.48, 4.19], "O50": [6.21, 7.43, 2.85], "O51": [7.31, 10.29, 3.91], "O52": [8.21, 5.63, 8.79], "O53": [10.8, 1.52, 9.41], "O54": [7.52, 6.92, 0.5], "O55": [7.28, 5.79, 4.95], "O56": [7.12, 2.6, 1.53], "O57": [4.32, 2.18, 9.01], "O58": [5.87, 4.69, 10.51], "O59": [2.36, 0.46, 9.53], "O60": [0.76, 3.68, 10.27], "O61": [2.21, 8.35, 9.6], "O62": [2.5, 11.21, 5.72], "O63": [3.27, 2.7, 5.91], "O64": [0.99, 5.91, 0.66], "O65": [4.84, 1.06, 6.47], "O66": [6.5, 8.06, 8.6], "O67": [8.31, 7.91, 4.08], "O68": [3.19, 10.23, 2.58], "O69": [10.83, 6.69, 7.71], "O70": [9.93, 1.3, 1.49], "O71": [3.46, 3.32, 0.24], "O72": [1.38, 2.49, 1.76], "O73": [0.21, 10.65, 8.16], "O74": [9.12, 9.87, 2.11], "O75": [4.37, 1.33, 1.89], "O76": [9.16, 8.94, 8.51], "O77": [7.44, 1.4, 5.53], "O78": [3.6, 6.52, 1.88], "O79": [3.47, 8.83, 5.09], "O80": [0.75, 3.29, 4.92], "O81": [4.76, 11.59, 4.2], "O82": [8.56, 10.22, 5.97], "O83": [10.22, 3.71, 2.81], "O84": [2.68, 4.52, 3.42], "O85": [9.56, 3.7, 8.35], "O86": [0.22, 10.55, 10.66], "O87": [1.2, 8.28, 1.44], "O88": [1.98, 7.05, 3.89], "O89": [0.59, 10.74, 3.11], "O90": [9.6, 1.49, 7.09], "Si91": [9.81, 7.2, 3.74], "Si92": [3.15, 6.04, 3.4], "Si93": [1.84, 3.57, 6.14], "Si94": [4.4, 7.53, 5.61], "Si95": [0.8, 0.15, 9.53], "Si96": [2.78, 9.71, 6.39], "Si97": [9.0, 1.84, 5.51], "Si98": [4.45, 11.24, 2.57], "Si99": [10.89, 7.21, 0.93], "Si100": [6.84, 7.2, 4.36], "Si101": [6.62, 3.7, 2.58], "Si102": [10.59, 2.44, 8.05], "Si103": [8.58, 5.79, 1.21], "Si104": [3.05, 5.69, 7.61], "Si105": [5.96, 10.59, 0.13], "Si106": [7.14, 1.05, 9.25], "Si107": [7.87, 4.06, 8.36], "Si108": [10.3, 4.21, 4.35], "Si109": [3.53, 1.07, 5.26], "Si110": [7.45, 4.24, 5.35], "Cl111": [5.11, 5.54, 6.22]}}, "gap_in_hse06_ev": 4.63, "gap_in_r2scan_ev": 3.72, "levels": [{"charges": "+1/0", "above_valence_edge_in_hse06_ev": 0.98, "below_conduction_edge_in_hse06_ev": 3.65, "above_valence_edge_in_r2scan_ev": 0.17, "notes_on_hse06": ["Here a carrier lies mainly on the film's atoms beyond the defect's first neighbours at charge 0, in a trap that the film has anyway or that the defect made."]}, {"charges": "0/−1", "above_valence_edge_in_hse06_ev": 0.85, "below_conduction_edge_in_hse06_ev": 3.78, "above_valence_edge_in_r2scan_ev": 0.32, "notes_on_hse06": ["Here a carrier lies mainly on the film's atoms beyond the defect's first neighbours at charge 0, in a trap that the film has anyway or that the defect made."]}, {"charges": "+1/−1", "above_valence_edge_in_hse06_ev": 0.92, "below_conduction_edge_in_hse06_ev": 3.72, "above_valence_edge_in_r2scan_ev": 0.25}], "states_in_hse06": [{"charge": "+1", "unpaired_electrons": 0, "carriers": "on or beside the defect", "lowest_of_the_charges_tried_at_fermi_levels": "below 0.92 eV", "formation_energy_in_hse06_ev": 0.21, "formation_energy_in_r2scan_ev": 0.68, "correction_included_in_hse06_ev": 0.3, "bonds_of_the_added_Cl": "Si at 2.23, Hf at 2.66 Å", "new_bonds_between_anions": ["N38–N40 at 1.52 Å"], "other_minima": [{"uncorrected_energy_over_this_in_hse06_ev": 0.24, "unpaired_electrons": 0}, {"uncorrected_energy_over_this_in_hse06_ev": 0.75, "unpaired_electrons": 2, "carriers": "some trapped elsewhere in the film"}], "unpaired_electrons_tried_in_either_method": [0, 2], "starts": {"HSE06": 3, "r²SCAN": 24}, "largest_force_ev_per_angstrom": 0.017, "relaxed_positions_of_atoms_that_moved_over_0.15_angstrom": {"Hf6": [0.44, 8.47, 8.75], "Hf14": [4.45, 0.07, 8.83], "N23": [2.06, 5.56, 9.22], "N34": [4.39, 9.85, 7.31], "N38": [3.04, 7.47, 7.04], "N40": [1.93, 8.52, 6.97], "O41": [5.91, 8.24, 5.27], "O46": [7.5, 9.93, 0.21], "O47": [3.79, 4.4, 7.92], "O53": [10.87, 1.34, 9.23], "O59": [2.45, 0.3, 9.26], "O66": [6.51, 8.2, 8.93], "O73": [0.3, 10.45, 7.94], "O79": [3.46, 8.93, 4.97], "O86": [0.25, 10.42, 10.43], "Si95": [0.9, 0.0, 9.31], "Si96": [3.01, 9.79, 6.35], "Si104": [2.78, 5.71, 7.64], "Cl111": [5.41, 6.42, 7.19]}}, {"charge": "0", "unpaired_electrons": 1, "carriers": "some trapped elsewhere in the film", "formation_energy_in_hse06_ev": 1.19, "formation_energy_in_r2scan_ev": 0.85, "bonds_of_the_added_Cl": "Hf at 2.49, Hf at 3.08 Å", "atoms_with_most_spin": [{"atom": "N40", "spin": 0.8, "from_the_added_atom_angstrom": 6.3, "bonds": "Si at 1.75, Hf at 2.19, Hf at 2.26 Å"}, {"atom": "N38", "spin": 0.1, "from_the_added_atom_angstrom": 4.2, "bonds": "Si at 1.70, Si at 1.70, Hf at 2.24 Å"}], "unpaired_electrons_tried_in_either_method": [1], "starts": {"HSE06": 2, "r²SCAN": 26}, "largest_force_ev_per_angstrom": 0.025, "relaxed_positions_of_atoms_that_moved_over_0.15_angstrom": {"N29": [9.13, 3.55, 5.46], "N31": [1.06, 3.12, 7.76], "N34": [4.16, 9.86, 7.43], "N38": [3.8, 7.05, 7.1], "O41": [5.98, 7.91, 5.47], "O43": [7.49, 5.19, 2.1], "O49": [7.24, 3.3, 3.88], "O55": [7.25, 5.67, 4.79], "O56": [7.24, 2.66, 1.25], "O59": [2.37, 0.32, 9.46], "O63": [2.88, 2.35, 6.23], "O84": [2.57, 4.61, 3.26], "O85": [9.47, 3.59, 8.53], "Si93": [1.71, 3.49, 6.25], "Si96": [2.93, 9.69, 6.33], "Si101": [6.81, 3.68, 2.4], "Cl111": [4.83, 3.62, 4.97]}}, {"charge": "−1", "unpaired_electrons": 0, "lowest_of_the_charges_tried_at_fermi_levels": "above 0.92 eV", "formation_energy_in_hse06_ev": 2.04, "formation_energy_in_r2scan_ev": 1.17, "correction_included_in_hse06_ev": -0.02, "bonds_of_the_added_Cl": "Hf at 2.50, Hf at 3.03 Å", "unpaired_electrons_tried_in_either_method": [0], "starts": {"HSE06": 1, "r²SCAN": 13}, "largest_force_ev_per_angstrom": 0.03, "relaxed_positions_of_atoms_that_moved_over_0.15_angstrom": {"N29": [9.13, 3.56, 5.46], "N31": [1.06, 3.15, 7.78], "O43": [7.5, 5.18, 2.08], "O49": [7.25, 3.3, 3.86], "O55": [7.23, 5.67, 4.79], "O56": [7.24, 2.64, 1.24], "O62": [2.47, 11.08, 5.66], "O63": [2.87, 2.34, 6.25], "O84": [2.59, 4.63, 3.26], "O85": [9.45, 3.63, 8.51], "Si93": [1.73, 3.53, 6.27], "Si101": [6.81, 3.67, 2.38], "Si102": [10.51, 2.43, 8.17], "Cl111": [4.81, 3.59, 4.95]}}]}